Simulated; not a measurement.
{"property": "core-level binding energies and their shifts (XPS)", "molecule": "AlBr3", "molecule_name": "aluminium tribromide", "structure_from": "One conformer of a single free molecule, which r²SCAN+rVV10 in our DFT code relaxed from the learned potential OrbMol's. Some such vapours are largely dimers, and some of these compounds may never have been made.", "series": ["Core levels of compounds of Al, as free molecules, changing the ligands", "Core levels of the compounds MBr3, as free molecules, changing the central atom M"], "definition": "A binding energy is the energy that takes one electron out of that atom's core shell, with the other electrons relaxed and the nuclei held, as in the main line of an X-ray photoelectron spectrum (XPS). It counts from the vacuum level. A shift is this line less the other, so that a positive one is a higher binding energy. Its initial-state part is the change in the depth of the shell's Kohn–Sham level without a hole, and its final-state part is the rest, which is negative where the hole is better screened. Satellites, multiplets and vibrations are left out.", "method": "Plane-wave PAW DFT in VASP 6.6.1, in r²SCAN, HSE06, RPBE and PBEsol, all on that one structure, with a cutoff of 450 eV, real-space projectors, Gaussian smearing of 0.05 eV and a cube 14 Å wide, with the Coulomb kernel cut off. The PAW files are Al_GW and Br_GW. Each energy is the difference of two self-consistent total energies, with and without the hole (ΔSCF). The hole is spherical and has no spin, and the rest of the core is frozen. The runs have no spin. The electron leaves the molecule. With a hole the bands' fillings are held, with few or no empty bands, so VASP's warnings of too few bands and of their order are expected. The energy is minimised until a step gains under 3 meV, or for at most 40 steps (twice, if those still gain over 30), in PBEsol from the ground state's orbitals, and then in each other functional from the last one's. That aims at the state which grows out of the ground state, though where the hole pulls an empty level down, electrons can drift into it. Charges are Bader's, from critic2, and count the hole's own. They're only a rough guide to a shift, since a hole makes its atom's basin swell, and the border between two atoms of one element moves easily.", "scale": "The calculation gives only differences, so each functional is made to match one measured line of each element, which no shift depends on: Al 2p3/2 at 72.7 eV from the Fermi level in aluminium (as given by Preobrajenski et al., 2021), with HSE06 made to match r²SCAN on AlCl3 gas instead; Br 3d5/2 at 77.36 eV in HBr gas (as given by Beach, 1985). ", "known_errors": "Our lab check was on free molecules. r²SCAN missed 90 measured shifts between two gases or two atoms of one by 0.14 eV on average, or 7% of their mean size (HSE06 by 0.16 eV, RPBE by 0.21 eV and PBEsol by 0.17 eV), and by 0.8 at most, and had the right sign in 86 of the 86 of 0.2 eV or more. That met our own marks. It didn't cover all of this molecule's elements. The scale of Al is set in a metallic crystal, and carries over to other materials less well. On such scales r²SCAN's binding energies of gases were off from measurements by -0.1 to +0.1 eV for Sn, -1.2 to -0.3 eV for Ti, -1.1 to -0.3 eV for Cr, +0.3 to +0.4 eV for Fe and +0.2 to +0.9 eV for Co (at most 0.3%), and no other element was tested. A distance between such a line and another element's has that error too, and shifts between like compounds should be surer. On the molecules by which we chose the PAW files, r²SCAN's shifts differed on average from those of all-electron PySCF, whose whole core relaxes, by 0.15 eV for Al (6%; 6 molecules; 0.09 eV in the final-state part alone) and 0.08 eV for Br (3%; 4 molecules; 0.01 eV in the final-state part alone). A line also depends on its structure: bonds 0.02 Å shorter moved one molecule's Hf 4f by 0.22 eV.", "second_code": "PySCF repeated the shifts on the same structures, also with a spherical hole that has no spin, but always in the line's own shell, and with the whole core relaxed. Its r²SCAN has all electrons, scalar relativity (X2C), and Dyall's triple-zeta basis, with its core functions on the hole's atom. That missed 84 of our check's measured shifts by 0.14 eV on average, or 7%, where VASP's r²SCAN missed them by 0.13.", "lines": [{"line": "Al 2p3/2", "atom": "Al1", "which_is": "Al bonded to 3 Br", "atoms_like_it_with_itself": 1, "bond_lengths_ang": {"Br": [2.22, 2.22, 2.22]}, "binding_energy_eV": {"r²SCAN": 82.27, "HSE06": 82.28, "RPBE": 81.97, "PBEsol": 82.05}, "shifts": [{"from": "free AlCl3's Al bonded to 3 Cl", "eV": {"r²SCAN": -0.36, "HSE06": -0.36, "RPBE": -0.42, "PBEsol": -0.36}, "initial-state_part_in_r²SCAN_eV": 0.09, "final-state_part_in_r²SCAN_eV": -0.45}], "that_shift_in_PySCF": {"eV": {"r²SCAN": -0.37}}, "in_r²SCAN": {"bader_charge_without_and_with_the_hole_e": [2.25, 2.12]}}, {"line": "Br 3d5/2", "atom": "Br2", "which_is": "Br bonded to Al", "atoms_like_it_with_itself": 3, "bond_lengths_ang": {"Al": [2.22]}, "binding_energy_eV": {"r²SCAN": 76.44, "HSE06": 76.44, "RPBE": 76.36, "PBEsol": 76.44}, "shifts": [{"from": "free HBr's Br bonded to H", "eV": {"r²SCAN": -0.92, "HSE06": -0.92, "RPBE": -1.0, "PBEsol": -0.92}, "initial-state_part_in_r²SCAN_eV": 0.0, "final-state_part_in_r²SCAN_eV": -0.92}], "that_shift_in_PySCF": {"eV": {"r²SCAN": -0.88}}, "in_r²SCAN": {"bader_charge_without_and_with_the_hole_e": [-0.75, 0.06]}}], "agreement_of_the_functionals": {"shifts_whose_sign_they_agree_on": 2, "shifts_whose_sign_they_disagree_on": 0, "their_mean_span": "0.07 eV, or 11% of the shifts' mean size"}, "structure": {"about": "In Å. The atoms with lines are numbered.", "atoms": ["Al1 0.00 0.00 0.00", "Br2 1.15 -0.05 1.90", "Br -2.11 -0.69 -0.04", "Br 0.96 0.74 -1.86"]}, "run_times": ["a molecule's ground state and core hole in PySCF, in r²SCAN, 2 runs (4 atoms): 34 to 62 s each on 16 vCPUs (AMD EPYC, Intel Xeon)."]}